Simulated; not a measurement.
{"formula": "MoS2", "space_group": "P6_3/mmc", "property": "point defect", "of": {"defect": "interstitial Ar"}, "method": {"name": "DD-RSH-CAM supercell at one k-point, with the atoms relaxed from where r²SCAN+rVV10 left them after a search in PBEsol, and corrected for its size, with r²SCAN+rVV10's changes of energy in a larger supercell of 114 atoms", "program": "VASP 6.6.1, with our DFT code for the band gap and the permittivities, and pydefect 0.10.1 for the correction", "known_error": "This sort of defect wasn't checked systematically, but donors' levels deeper than 0.1 eV were 0.4 eV from measured ones on average, and anion vacancies' 0.2 eV; those tests had no larger supercell and no relaxation in the hybrid. This method failed a later check on impurities of many sorts, though it would have passed without the cases in Ge. It missed 6 of 24 measured levels, and we allowed at most a fifth. With each missed one put at a band edge, it was off by 19% of the gap on average, and a guess of mid-gap by 28%. That leaves out 82 more, which it hadn't settled or hadn't been run for. Of the 17 in hosts other than Ge it missed 3, and was off by 14%, against that guess's 25%."}, "notes": ["Charges from +2 to −2 were calculated, in a supercell of 54 atoms whose images lie 9.5 Å apart. There, at one mean-value k-point, away from Γ, VASP relaxed eleven defect structures with PBEsol, and then, with r²SCAN+rVV10, the best at each charge that the defect held. A relaxation stops, often at its first step in the second functional, once it is predicted to gain under 4 meV more in the first or 8 meV in the second, and that gain is counted. One that runs out of steps may have up to 50 meV left. The size correction (after Kumagai and Oba) uses a static permittivity of 5.8 to 14.8 by axis.", "Only its likeliest places were calculated, so a lower one may have been missed. Only the nearest neighbours are listed, so longer bonds may be left out."], "caution": "The crystal's structure or ground state is in some doubt; see the notes after the results.", "structure": {"cell": {"a": 3.173, "c": 12.435}, "sites": [["Mo", "2c", "1/3", "2/3", 0.25], ["S", "4f", "1/3", "2/3", 0.6249]], "relaxed_in": "r²SCAN+rVV10", "starting_structure": "a measured one from the Crystallography Open Database"}, "values": {"host_band_gap_eV": 1.47, "stable_charges": [0], "transition_levels": []}, "ground_state": {"method": "r²SCAN+rVV10", "program": "our DFT code", "energy_above_hull_meV_per_atom": 0, "magnetic_order": "none"}, "notes_on_the_results": {"notes": ["VASP then relaxed the perfect cell and one of the defect's structures in DD-RSH-CAM, on the same lattice but without dispersion forces. The perfect cell's atoms moved by up to 0.02 Å, which gained 0.23 eV, and the defect's structures were given the same moves beforehand. The valence-band top is the perfect cell's highest level, moved by r²SCAN's step from its k-point to the true top. The gap of 1.47 eV is DD-RSH-CAM's by our DFT code on r²SCAN's structure, less the 0.01 eV by which relaxing narrowed it at the cell's k-point. DD-RSH-CAM's share of exact exchange falls from 100% at short range to 8% at long range, which is the inverse of the crystal's electronic permittivity, and is half way between at 0.3 Å. Where a band edge is made of d levels whose shell isn't full, DD-RSH-CAM's gap can be far too wide: by 1 to 3 eV in the monoxides from MnO to NiO (Liu et al., 2020, J. Phys.: Condens. Matter 32, 015502). In our tests it is 0.7 eV too wide in TiO₂, whose shell is empty, and in LiCoO₂, whose cobalt has no moment, it is 6.5 eV where HSE06 gives 4.2.", "With r²SCAN+rVV10, VASP also relaxed the states that are stable or nearly so in a larger supercell, of 114 atoms whose images lie 13.8 Å apart, and corrected them likewise. That changed their energies by +0.16 eV at 0. DD-RSH-CAM wasn't run in that cell, and its energies at those charges are given the same changes.", "The defect is neutral at every Fermi level, with no level found in the gap. No positive state was found to be stable in the gap. No negative state was found to be stable in the gap.", "Counting from the valence-band top, the study from r²SCAN+rVV10's energies, in HSE06's gap of 1.5 eV, has no level in the gap.", "At a charge of 0, it has 6 S at 2.67 Å.", "The defect's own relaxation in DD-RSH-CAM gained 0.01 eV at 0.", "The functionals r²SCAN+rVV10, HSE06 and DD-RSH-CAM agree that this defect stays neutral, with no donor or acceptor level. These results aren't independent: each hybrid starts from r²SCAN+rVV10's structures and spins and tries no other charge, and r²SCAN+rVV10 takes HSE06's band edges.", "Across a series of dopants between the atoms in this crystal, r²SCAN+rVV10 and HSE06 mostly agree on the trend of the levels that both give as values. Among 18 dopants, 64 pairs of those levels have the same charges and lie at least 5% of the gap apart in some functional, and both put 55 of these pairs in the same order. That leaves out any level that one of them doesn't settle, on which they may agree less. On whether a dopant can turn positive, negative, both or neither anywhere in the gap, they agree for 22 of the 23 whose stable charges both give. DD-RSH-CAM has too few of those levels to be compared.", "The remaining notes are on the crystal's structure and ground state.", "At its size, the gap in r²SCAN+rVV10 is typically 20 to 40% too narrow, by our tests, and can be under half the real one."]}, "run_times": {"this_property": ["Our DFT code, r²SCAN DFPT permittivity and Born charges with their ground state (6 atoms, 243 k-points, further k-points of its own for the field's response): 32 s on 4 vCPUs (Intel Xeon).", "Our DFT code, RPA@r²SCAN dielectric matrix at one q-point with its ground state (6 atoms, 9 k-points, 973 empty bands, 150 eV screening cutoff): 5 s on 16 vCPUs (AMD EPYC).", "Our DFT code, DD-RSH-CAM single point (6 atoms, 243 k-points): 16 s on 16 vCPUs (AMD EPYC).", "Our DFT code, DD-RSH-CAM's screened stand-in single point with band energies (6 atoms, 243 k-points, bands at 4 k-points): 43 s on 16 vCPUs (AMD EPYC).", "Our DFT code, r²SCAN single point, 2 runs (6 atoms): 4 s (98 k-points) and 9 s (432 k-points) on 4 vCPUs (Intel Xeon).", "Our DFT code, r²SCAN single point with band energies, 4 runs (6 atoms): from 7 s (98 k-points, bands at 8 k-points) to 11 s (98 k-points, bands at 79 k-points) on 4 vCPUs (Intel Xeon), summing to 34 s.", "Our DFT code, HSE06 single point with band energies (6 atoms, 243 k-points, bands at 4 k-points): 47 s on 16 vCPUs (Intel Xeon).", "Our DFT code, r²SCAN DFPT Γ-point phonons, permittivity and Born charges with their ground state (6 atoms, 243 k-points, further k-points of its own for the field's response): 12 s on 16 vCPUs (Intel Xeon).", "pydefect, finite-size charge corrections, 8 runs: 2 to 3 s each on 4 vCPUs, summing to 19 s.", "Its runs, timed or not, include those on the perfect crystal, and the semilocal search for the defect's structures."]}}